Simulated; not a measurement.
{"formula": "CoI2", "space_group": "P-3m1", "property": "refractive index and optical absorption", "method": {"name": "r²SCAN+U+rVV10 by independent particles, moved to HSE06's gap, without excitons, local fields, phonons or spin–orbit coupling", "program": "dft", "known_error": "We have no test on magnets, and in our tests on 54 other crystals with direct gaps over 1.2 eV, it missed the refractive index measured below the gap by 3% on average."}, "notes": ["In a magnet one shift for all transitions is crude, and those within an ion's own shell, which colour many such crystals, are missing. Local fields would lower the index and the absorption most for light polarised perpendicular to its layers. In our tests on four layered semiconductors, that index less the one within the layers was 0.2 to 0.6 too high, so a large birefringence may be half the real one, and a small one many times too small or of the wrong sign. If p, d or f levels of I form a band edge, spin–orbit coupling mixes them, which can brighten a weak or forbidden transition, though not one that parity forbids, and can shrink the spread between polarisations.", "Spin–orbit coupling, which is left out, narrows the band gap by an estimated 0.32 eV, and may move the onsets by as much. A solar cell's efficiency could be far from this one.", "The onsets share the error of HSE06's gap. In our tests on 44 magnetic insulators of 3d metals, HSE06 missed the measured gap, mostly an edge of absorption, by 0.7 eV on average, and was usually too wide.", "The remaining notes are on the crystal's structure and ground state.", "In our tests on five chlorides and bromides, the gap in r²SCAN with a U was up to 1.5 eV too narrow.", "With spin–orbit coupling a gap in r²SCAN+U+rVV10 is usually too narrow, so it needn't be nearer the real one than the gap without.", "r²SCAN+U+rVV10 can choose the wrong magnetic order, or give one to a crystal that really has none."], "values": {"refractive_index_at_long_wavelengths": 2.3, "electronic_permittivity": 5.28, "refractive_index_at_589_nm": 2.44, "refractive_index_at_589_nm_by_polarisation": {"across c": 2.46, "along c": 2.38}, "birefringence_at_long_wavelengths": 0.071, "birefringence_at_589_nm": 0.083, "abbe_number": null, "onset_of_direct_absorption_at_1_per_μm_eV": 2.92, "onset_above_band_gap_eV": 0.23, "onset_of_direct_absorption_at_10_per_μm_eV": 3.33, "direct_absorption_at_589_nm_per_μm": 0, "efficiency_of_an_ideal_solar_cell_0.5_μm_thick_by_direct_absorption_percent": 5.7}, "structure": {"cell": {"a": 4.039, "c": 6.642}, "sites": [["Co", "1a", 0, 0, 0], ["I", "2d", "1/3", "2/3", 0.2357]], "relaxed_in": "r²SCAN+U+rVV10 (U = 2.3 eV on Co)", "starting_structure": "a calculated one from the Materials Project"}, "ground_state": {"method": "r²SCAN+U+rVV10", "program": "dft", "energy_above_hull_meV_per_atom": 0, "magnetic_order": "antiferromagnetic"}, "notes_on_the_results": {"notes": ["Every transition is moved up by 0.69 eV, which makes the least direct gap 2.71 eV, as in HSE06. The band gap in HSE06 is 2.69 eV, and without phonons nothing is absorbed between the two.", "The transition across r²SCAN+U+rVV10's least direct gap is weak: its Kane energy 2|p|²/m is 0.04 eV, as a mean over polarisations (0.06 across c and 0.00 along c). That is summed over the 2 transitions within about 0.03 eV of the lowest. The first transition at that point whose mean Kane energy is 1 eV or more lies 0.28 eV higher.", "Some polarisation reaches 1 per μm at 2.84 eV, and at 2.95 eV all of them do, a spread of 0.11 eV. By axis, it is first reached at 2.95 eV across c and 2.84 eV along c.", "Up to 10 eV, the mean ε₂, smoothed, has peaks of 4.9 at 3.7 eV, 2.9 at 4.8 eV, 8.2 at 6.8 eV and 8.5 at 7.7 eV.", "The mean index rises by 0.1387 from 656 to 486 nm, for an Abbe number of 10.4, which doesn't count, since the crystal absorbs at or near those wavelengths.", "Sunlight (AM1.5G) offers 4.1 mA/cm² above the band gap of 2.69 eV, of which a film 500 nm thick on a mirror, with no reflection at its front, absorbs 2.6. With only the radiative loss of a perfect absorber with that gap, a film's efficiency would be 5.7%."]}, "run_times": {"this_property": ["HSE06 single point with band energies (6 atoms, 50 k-points, bands at 5 k-points, spin-polarised): 22 s on 16 vCPUs (AMD EPYC).", "r²SCAN+U+rVV10 single point with independent-particle optics, 2 runs (6 atoms, 225 k-points, spin-polarised): 26 s (1 k-point for the optics, 23 empty bands) and 5.8 min (44 empty bands) on 4 vCPUs (AMD EPYC).", "Together these used 31 vCPU-minutes."]}}